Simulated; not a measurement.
{"film": "hydrogenated amorphous silicon carbonitride (SiCN:H) with 39% H", "gas": "HCl", "method": "Plane-wave PAW DFT in VASP 6.6.1, at Γ, in fixed periodic cells with one neutral molecule or atom of the gas. The learned potential PET-MAD-S 1.6, with D3, proposed the sites and paths, and chose the optimiser's steps. Any structure here was then relaxed on r²SCAN+rVV10's own forces, with a cutoff of 400 eV and VASP's standard PAW datasets for most non-metals. Those settings also gave the vibrations, and leave multiple bonds such as N₂'s about 1% too long. Energies are single points at those structures, with more accurate datasets and a cutoff of 600 eV, in r²SCAN+rVV10, rev-vdW-DF2, PBE0-D3(BJ) and r²SCAN. The last lacks long-range dispersion, and any of them may prefer another site or path than the first's. Spin is assumed to be absent. Energies have no zero-point or thermal term, unless they say so.", "cells": "The film is modelled by 5 periodic cells, with no surface, which were chosen from 12 for a low energy and a wide gap. Each was built from chosen groups, with no dangling bond, by Wooten, Winer and Weaire's bond switching on our own rough springs, at a chosen 1.9 g/cm³, so its chemistry is assumed, and a deposited film has more defects. The learned potential PET-MAD-S 1.6 then relaxed each, with or without a brief anneal, and kept whichever of 50 or more local disturbances lowered it, and r²SCAN+rVV10 relaxed it to zero stress. This case tried 5 of them, with their atoms relaxed again in VASP.", "check_against_measurements": "This case has no verdict of its own. r²SCAN+rVV10's medians, with zero-point energy, were compared with measurements by marks that were set beforehand. Plain, melt-quenched amorphous SiO₂ passes, against silica glass. For He, Ne, H₂, O₂, Ar and N₂ the barriers to diffusion are off by 0.11 eV (14%) on average, and the permeabilities, at 200 to 1,000 °C, by a factor of 5. With Kr too, the permeabilities' activation energies are off by 0.16 eV (19%). Ar's barriers are too high, and O₂'s and N₂'s too low. SiO₂ of ordinary density that was built by bond switching is too open: its permeabilities are about 30 times too high, and their activation energies just miss their mark of 25%. A looser set of four barriers to diffusion, whose real films may differ from these cells, is off by 44%, and misses its mark of 35%. He's in amorphous ZrSiO₄ is within 1%, and water's is too low by under 10% in SiO₂ and by about a quarter in porous SiCOH, but H₂'s in hydrogenated carbon is six times too high. Against membranes that probably have pores or defects, with no mark, the activation energies of He and H₂ in SiC:H are six to eight times too high, and in the most methylated SiCOH, He's is about 20% too high and CO₂'s a third of the measured one. So a deposited film may pass a gas far more easily than these cells do.", "known_errors": "These are of the barrier to permeation in r²SCAN+rVV10, with percentages of the values' mean size. A case's cells scatter by 0.42 eV (37%) on average, as a standard deviation, so a median of five is itself rough. In cells of 22 films, nearly all of light elements, eight k-points or single points in a second code (our DFT code) each moved it by under 0.01 eV (under 1%) on average. Relaxing at the final settings moved it by 0.02 eV (1%), mostly through one cell that fell by a fifth. In the learned potential, eight copies of the cell with one molecule lowered it by 0.04 eV (3%) on average, and by up to 0.12 eV, in the 20 that converged. A harder search from another seed gave the same value, to 0.03 eV, in 24 of 28 cells, a lower one in two, a higher one in one, and no path in one. ", "film_alone": {"atoms_in_a_cell": {"Si": 36, "N": 22, "C": 28, "H": 54}, "density_g_per_cm3": 1.9, "median_gap_at_Γ_eV": {"r²SCAN+rVV10": 3.89, "rev-vdW-DF2": 3.31, "PBE0-D3(BJ)": 5.46, "r²SCAN": 3.99}}, "definitions": "A cell's path is the lowest that was found on which the gas can go on without end, in any one direction, through the periodic film. A window is a narrow place between two voids, and a top is a maximum of the energy along a path. The barrier to permeation is the highest top's energy minus the free gas's, and is negative where the whole path lies below that. The barrier to diffusion is that top's energy minus the cell's lowest site's, for a gas that has come to equilibrium among the sites. The gas has to stay whole, with no new covalent bond, though it may bind to a metal's ion, and H₂O, NH₃, HF and H₂ to any cation. Nothing here includes pinholes, cracks, grain boundaries, pores wider than a cell or transport after a reaction, any of which can carry far more in a real film. The potential searched the windows, dropping any hop in which the gas reacts, and it alone shows that a path joins up. DFT converged those of its tops that could be the highest, and their rivals, and then relaxed to both sides of the highest. A ring is a loop of the film's bonds at that top. The gas is followed in straight lines from the top to the minima on both sides, and may cross the smallest ring well before or after the top, which counts only if that ring is still whole. A larger ring is also named if one was found around the gas at the top. A top's lowest vibration is taken for the one along the path, and is left out. The gas's vibrations are harmonic, with the film held. One whose force constant is negative or under 0.05 eV/Å² is listed as soft, and is raised to that wherever it's used. The film's strain energy is that of its atoms as they stand, with the gas taken away, minus the relaxed film's. Two of the film's atoms count as bonded up to 0.33 Å beyond their covalent radii's sum, but not a metal to a metal, Si or Ge, nor two cations that only share an edge. A bond is listed as broken or made only if their distance also changes by more than 0.5 Å.", "cells_with_a_value": 5, "doubts": ["Some of these results are doubtful; see the notes after them."], "median_barrier_to_permeation_eV": {"r²SCAN+rVV10": 0.66, "rev-vdW-DF2": 0.74, "PBE0-D3(BJ)": 0.6, "r²SCAN": 0.91}, "methods_with_dispersion_agree_on_that": {"on_the_sign": true, "spread_eV": 0.14, "as_a_percent_of_r²SCAN+rVV10's": 21}, "median_barrier_to_diffusion_eV": {"r²SCAN+rVV10": 1.04, "rev-vdW-DF2": 1.08, "PBE0-D3(BJ)": 0.99, "r²SCAN": 1.06}, "r²SCAN+rVV10's_medians_with_the_gas's_zero-point_energy_eV": {"permeation": 0.72, "diffusion": 1.03}, "rough_permeability": {"about": "By transition-state theory at each cell's highest top alone: (kT/h) × (q_top/q_gas) × exp(−E/kT) × L²/(3V) ÷ RT. E is the barrier to permeation with no zero-point energy, L the path's repeat and V the cell's volume. q_top is the partition function of the gas's vibrations there, less the lowest, and q_gas the free ideal gas's in a unit volume, both from the bottoms of their wells. Every method takes r²SCAN+rVV10's vibrations. For a dilute gas, the flux through a film is this times the difference in pressure, divided by the thickness. It leaves out other paths and tops, tunnelling, the film's own motion and any change in the film on heating. It's therefore uncertain by a power of ten at best, and by many where the barrier is high, the film is cold or the cells differ. At 25 °C the median cell's lowest site would be half full at about 1e4 Pa, above which the gas isn't dilute and this may not hold.", "median_log10_of_mol_per_m_s_Pa": {"25 °C": {"r²SCAN+rVV10": -27.1, "rev-vdW-DF2": -28.4, "PBE0-D3(BJ)": -26.0, "r²SCAN": -31.5}, "200 °C": {"r²SCAN+rVV10": -22.6, "rev-vdW-DF2": -23.5, "PBE0-D3(BJ)": -21.9, "r²SCAN": -25.5}, "400 °C": {"r²SCAN+rVV10": -20.2, "rev-vdW-DF2": -20.9, "PBE0-D3(BJ)": -19.8, "r²SCAN": -22.4}}, "r²SCAN+rVV10's_in_each_cell": {"25 °C": [-16.5, -27.4, -27.1, -25.6, -44.3], "200 °C": [-15.9, -22.9, -22.6, -21.9, -33.5], "400 °C": [-15.5, -20.5, -20.2, -20.0, -27.9]}}, "by_cell": {"cell 1": {"search": "The potential tried 71 windows and relaxed 14 hops among 37 sites, in 13,439 force calls. The path repeats after 11.6 Å. DFT was run at 1 of its 5 tops, and at 1 of rival paths.", "highest_top": {"energy_above_the_free_gas_eV": {"r²SCAN+rVV10": 0.06, "rev-vdW-DF2": 0.08, "PBE0-D3(BJ)": 0.06, "r²SCAN": 0.31}, "r²SCAN+rVV10": {"it_is": "the highest of a few structures that were relaxed across the path, as no saddle converged near the proposed one", "zero-point_energy_above_the_free_gas's_eV": 0.05, "gas's_wavenumbers_per_cm": [80, 150, 350, 420, 2680], "gas's_bonds_Å": [1.297], "nearest_contacts_Å": "H···H 1.83, H···H 2.39, Cl···H 2.66, Cl···H 2.69, H···H 2.71, H···H 2.76", "gas's_Bader_charge": -0.03, "from_its_centre_to_the_untouched_film's_nearest_atom_Å": 1.8, "film's_largest_move_Å": "H 1.34", "film's_strain_energy_eV": 0.3, "film's_bonds_changed": "none", "gas's_atoms_from_its_centre_Å": "Cl 0.02 0.03 0.01; H -0.69 -1.02 -0.26", "film's_atoms_within_4_Å_of_that_centre": "H -1.99 1.76 0.20; H 2.20 -1.36 0.77; H -1.73 0.00 -2.16; H 0.90 -2.11 1.71; H 2.32 1.84 -0.57; H 2.12 1.86 1.19; H -1.87 -2.31 -0.81; H 1.12 2.92 0.16; C 1.84 -2.29 1.19; C 2.13 2.49 0.29; C -2.64 2.08 -0.63; H -0.41 2.25 -2.66; H 0.31 -3.12 -1.65; Si -3.04 0.58 -1.75; H -3.14 -0.84 1.66; H 3.41 -1.12 -1.15; Si -3.27 -2.21 -0.28; N -3.25 -1.81 1.39"}}, "barrier_to_diffusion_eV": {"r²SCAN+rVV10": 0.52, "rev-vdW-DF2": 0.56, "PBE0-D3(BJ)": 0.53, "r²SCAN": 0.55}}, "cell 2": {"search": "The potential tried 71 windows and relaxed 17 hops among 38 sites, in 18,050 force calls. The path repeats after 11.3 Å. DFT was run at 1 of its 4 tops, and at 1 of rival paths.", "highest_top": {"energy_above_the_free_gas_eV": {"r²SCAN+rVV10": 0.66, "rev-vdW-DF2": 0.76, "PBE0-D3(BJ)": 0.61, "r²SCAN": 0.91}, "r²SCAN+rVV10": {"it_is": "a converged saddle", "zero-point_energy_above_the_free_gas's_eV": 0.06, "gas's_wavenumbers_per_cm": [150, 200, 310, 450, 2810], "gas's_bonds_Å": [1.286], "nearest_contacts_Å": "H···H 1.98, H···H 2.24, H···H 2.40, Cl···H 2.41, Cl···H 2.45, H···H 2.49", "gas's_Bader_charge": -0.02, "from_its_centre_to_the_untouched_film's_nearest_atom_Å": 1.73, "film's_largest_move_Å": "H 1.35", "film's_strain_energy_eV": 0.47, "film's_bonds_changed": "none", "gas's_atoms_from_its_centre_Å": "Cl 0.01 0.01 0.03; H -0.39 -0.45 -1.10", "film's_atoms_within_4_Å_of_that_centre": "H 0.35 -1.38 1.97; H 1.03 1.82 -1.26; H -1.73 -1.76 0.54; H 0.08 1.85 1.83; H -0.53 -2.71 -0.29; H 1.37 0.74 2.30; H 0.77 0.71 -2.62; C 0.71 1.76 -2.29; C 1.14 1.79 2.12; H 1.72 2.14 1.27; C -1.61 -2.60 -0.16; H -2.00 1.66 -1.75; H -1.39 -1.34 -2.57; C -0.01 -1.81 2.90; H -1.07 -1.54 3.03; Si -2.40 -2.08 -1.74; Si -1.03 2.35 -2.65; H 0.31 3.76 0.33; H 1.91 -3.26 0.38; H -3.44 -1.07 -1.37; H 2.74 -1.25 2.51; H 1.42 2.29 -2.94"}}, "barrier_to_diffusion_eV": {"r²SCAN+rVV10": 1.28, "rev-vdW-DF2": 1.36, "PBE0-D3(BJ)": 1.23, "r²SCAN": 1.26}, "the_step_across_that_top_in_r²SCAN+rVV10": {"gas's_move_Å": 5.6, "film's_largest_move_Å": 0.2, "smallest_ring_found_that_the_gas_passes_through": "Si₁₃C₁₀N₃", "top_above_the_minima_on_its_two_sides,_at_the_relaxations'_settings_eV": [1.04, 0.93]}}, "cell 3": {"search": "The potential tried 71 windows and relaxed 24 hops among 34 sites, in 19,925 force calls. The path repeats after 11.1 Å. DFT was run at 3 of its 9 tops, and at 0 of rival paths.", "highest_top": {"energy_above_the_free_gas_eV": {"r²SCAN+rVV10": 0.66, "rev-vdW-DF2": 0.74, "PBE0-D3(BJ)": 0.6, "r²SCAN": 0.95}, "r²SCAN+rVV10": {"it_is": "the highest of a few structures that were relaxed across the path, as no saddle converged near the proposed one", "zero-point_energy_above_the_free_gas's_eV": 0.05, "gas's_wavenumbers_per_cm": [120, 170, 280, 370, 2880], "gas's_bonds_Å": [1.281], "nearest_contacts_Å": "H···H 1.86, H···H 2.07, H···H 2.25, H···C 2.31, Cl···H 2.37, H···H 2.42", "gas's_Bader_charge": -0.02, "from_its_centre_to_the_untouched_film's_nearest_atom_Å": 0.97, "film's_largest_move_Å": "H 1.78", "film's_strain_energy_eV": 0.58, "film's_bonds_changed": "none", "gas's_atoms_from_its_centre_Å": "Cl -0.03 0.02 0.00; H 0.94 -0.82 0.02", "film's_atoms_within_4_Å_of_that_centre": "H -1.60 1.78 0.18; H -0.05 -1.28 2.18; H -0.05 1.13 2.39; H 2.01 -0.93 -1.49; H -0.31 2.45 -1.13; H 2.16 0.11 1.66; H 0.77 -2.22 -1.50; H -2.29 -1.06 1.24; C 1.37 -1.55 -2.13; H -2.09 -2.17 -0.17; H 0.88 2.43 1.61; H -2.74 1.10 -0.87; C 0.02 2.21 2.27; N -1.41 -0.36 -3.05; Si -1.57 2.74 1.30; H 1.38 1.46 -2.77; Si 0.32 -0.57 -3.37; H 2.26 -1.62 2.08; C -0.58 -1.61 3.08; C 2.78 -0.66 2.14; H -3.56 0.34 0.52; C -2.89 -2.15 -0.92; N -0.19 3.33 -1.63; H -3.55 -1.32 -0.64; N 0.95 1.03 -3.59; Si -2.43 -1.37 2.67; H 2.26 3.01 -1.01; Si -2.29 -1.79 -2.63; H -0.12 -3.86 0.96; H -0.25 -0.92 3.87"}}, "barrier_to_diffusion_eV": {"r²SCAN+rVV10": 1.04, "rev-vdW-DF2": 1.08, "PBE0-D3(BJ)": 0.99, "r²SCAN": 1.06}}, "cell 4": {"search": "The potential tried 72 windows and relaxed 28 hops among 36 sites, in 27,334 force calls. The path repeats after 11.5 Å. DFT was run at 3 of its 7 tops, and at 2 of rival paths.", "highest_top": {"energy_above_the_free_gas_eV": {"r²SCAN+rVV10": 0.56, "rev-vdW-DF2": 0.63, "PBE0-D3(BJ)": 0.45, "r²SCAN": 0.82}, "r²SCAN+rVV10": {"it_is": "the highest of a few structures that were relaxed across the path, as no saddle converged near the proposed one", "zero-point_energy_above_the_free_gas's_eV": 0.05, "gas's_wavenumbers_per_cm": [140, 230, 630, 680, 2150], "gas's_bonds_Å": [1.336], "nearest_contacts_Å": "H···C 1.95, Cl···H 2.33, Cl···H 2.36, Cl···H 2.39, H···H 2.48, H···Si 2.52", "gas's_Bader_charge": -0.1, "from_its_centre_to_the_untouched_film's_nearest_atom_Å": 2.03, "film's_largest_move_Å": "H 0.30", "film's_strain_energy_eV": 0.31, "film's_bonds_changed": "none", "gas's_atoms_from_its_centre_Å": "Cl -0.03 -0.02 0.00; H 1.04 0.76 0.15", "film's_atoms_within_4_Å_of_that_centre": "H 1.41 -1.47 -1.13; H -1.27 2.01 0.13; H -2.27 -0.70 -0.29; H 1.94 -1.65 0.53; H 0.38 1.66 -2.07; C 2.22 -1.86 -0.51; C -1.31 2.45 1.14; Si -2.72 -1.48 0.87; C 2.45 2.11 0.31; Si 0.60 2.85 1.49; N -2.54 -0.47 2.34; H -1.07 -2.98 1.49; Si -2.66 1.28 1.96; C 1.20 2.22 -2.55; H -0.19 -3.63 -0.07; N -1.93 -3.02 0.96; Si 2.79 1.81 -1.65; H 0.97 2.29 2.81; H -2.11 -0.51 -3.09; H -3.59 1.14 -0.30; H 2.21 0.13 3.11"}}, "barrier_to_diffusion_eV": {"r²SCAN+rVV10": 0.94, "rev-vdW-DF2": 0.99, "PBE0-D3(BJ)": 0.84, "r²SCAN": 0.94}, "the_step_across_that_top_in_r²SCAN+rVV10": {"gas's_move_Å": 5.0, "film's_largest_move_Å": 1.5, "smallest_ring_found_that_the_gas_passes_through": "Si₉C₆N₃", "top_above_the_minima_on_its_two_sides,_at_the_relaxations'_settings_eV": [0.77, 0.27]}}, "cell 5": {"search": "The potential tried 73 windows and relaxed 28 hops among 32 sites, in 24,902 force calls. The path repeats after 11.6 Å. DFT was run at 2 of its 9 tops, and at 4 of rival paths.", "highest_top": {"energy_above_the_free_gas_eV": {"r²SCAN+rVV10": 1.69, "rev-vdW-DF2": 1.73, "PBE0-D3(BJ)": 1.58, "r²SCAN": 1.98}, "r²SCAN+rVV10": {"it_is": "a converged saddle", "zero-point_energy_above_the_free_gas's_eV": 0.05, "gas's_wavenumbers_per_cm": [150, 170, 250, 350, 2870], "gas's_bonds_Å": [1.278], "nearest_contacts_Å": "H···H 2.05, H···C 2.12, H···Si 2.22, H···H 2.28, H···N 2.34, H···H 2.35", "gas's_Bader_charge": -0.05, "from_its_centre_to_the_untouched_film's_nearest_atom_Å": 0.98, "film's_largest_move_Å": "H 2.26", "film's_strain_energy_eV": 1.08, "film's_bonds_changed": "none", "gas's_atoms_from_its_centre_Å": "Cl -0.03 0.02 0.02; H 0.96 -0.55 -0.56", "film's_atoms_within_4_Å_of_that_centre": "H -1.99 0.33 1.27; H 0.12 -1.87 1.55; H 1.26 1.30 -1.85; H 2.55 0.57 0.08; H -1.55 -0.60 -2.10; C -2.21 1.31 0.83; H 1.50 1.99 1.10; H -1.11 1.07 -2.37; H -2.10 -1.87 -0.44; H 2.57 -0.87 1.12; N 0.53 -2.69 1.12; C 2.94 -0.44 0.19; C -1.96 0.39 -2.24; Si -1.02 2.67 1.37; Si 0.04 -3.13 -0.51; C 0.89 2.75 1.59; Si -2.98 1.16 -0.87; N 1.31 -2.58 -1.68; Si 2.79 -1.56 -1.33; C -1.83 -2.88 -0.77; H -3.08 1.63 1.44; Si 2.33 1.22 -2.86; H -1.43 1.40 3.41"}}, "barrier_to_diffusion_eV": {"r²SCAN+rVV10": 2.16, "rev-vdW-DF2": 2.21, "PBE0-D3(BJ)": 2.05, "r²SCAN": 2.2}}}, "notes_on_the_results": {"doubts": ["The gas broke up or bonded to the film in 363 of the learned potential's 994 relaxations to a site, and in r²SCAN+rVV10's runs at 4 of 36 sites and tops. Those runs are left out. Many starts force it into tight places, so that share isn't a likelihood. Such a reaction could hold it more tightly, or carry it through in another form. A path also has to go round any hop in which it reacts, which can make the barrier far higher.", "The relaxations from the two sides of cell 1's highest top ended in about the same place, so DFT hasn't shown what it joins.", "In r²SCAN+rVV10 the gas reacts with the film on its way down from cell 3's highest top. That top is still counted, but the gas wouldn't stay whole on that path.", "In cell 3, r²SCAN+rVV10 confirmed no saddle at 1 of the path's tops, and slid well aside and below the proposal there, so the value may be too low.", "In r²SCAN+rVV10 the gas reacts with the film on its way down from cell 5's highest top. That top is still counted, but the gas wouldn't stay whole on that path."]}, "run_times": ["r²SCAN+rVV10 relaxation and vibrations of the free gas, in VASP (2 atoms): 303 s on 16 vCPUs (Intel Xeon).", "single points in r²SCAN+rVV10, then rev-vdW-DF2, then r²SCAN, then PBE0-D3(BJ), in VASP, 16 runs (2 to 142 atoms): 176 to 1,261 s each on 16 vCPUs (AMD EPYC, Intel Xeon).", "r²SCAN+rVV10 relaxation of the film alone, in VASP, 9 runs (140 atoms): 214 to 651 s each on 16 vCPUs (AMD EPYC, Intel Xeon).", "the search for sites and paths with the learned potential PET-MAD-S 1.6, 5 runs (142 atoms): 2,650 to 6,255 s each on 16 vCPUs (AMD EPYC, Intel Xeon).", "r²SCAN+rVV10 relaxation of the gas at a site, in VASP, 18 runs (142 atoms): 137 to 701 s each on 16 vCPUs (AMD EPYC, Intel Xeon).", "r²SCAN+rVV10 search for the saddle at a top, in VASP, 18 runs (142 atoms): 288 to 1,456 s each on 16 vCPUs (AMD EPYC, Intel Xeon).", "r²SCAN+rVV10 relaxations from both sides of the highest top, in VASP, 5 runs (142 atoms): 705 to 1,356 s each on 16 vCPUs (AMD EPYC, Intel Xeon).", "single points in r²SCAN+rVV10, in VASP, 10 runs (140 atoms): 191 to 323 s each on 16 vCPUs (AMD EPYC, Intel Xeon).", "r²SCAN+rVV10 vibrations of the gas in the held film, in VASP, 10 runs (142 atoms): 514 to 1,231 s each on 16 vCPUs (AMD EPYC, Intel Xeon)."]}